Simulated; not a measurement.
{"formula": "Y5Cu2Te2", "space_group": "Cmce", "property": "electric field gradients and quadrupole couplings", "method": {"name": "r²SCAN+rVV10", "program": "dft", "known_error": "In our tests on 74 crystals, none a known magnet or with a U, 83 quadrupole couplings lay typically 10% from the measured ones, but small ones can be far off, and in four salts with nearly degenerate d orbitals Fe's Mössbauer splittings were mostly 1.6 to 3 times too large."}, "notes": ["The gradients are for atoms at rest. Vzz is the tensor's principal value of largest size. A coupling is the size of eQVzz/h, for the isotope's tabulated quadrupole moment Q (Stone, IAEA, INDC(NDS)-0833, 2021). A site's number counts its element's sites in the structure's order.", "Spin–orbit coupling is left out, which can move the gradients at and beside Te. In our tests it moved some heavy elements' by next to nothing, and Bi's in Bi₂Se₃ by over half.", "The gradients are those of the magnetic state, whose order, uneven filling of the orbitals or slight distortion can give a site a gradient or an asymmetry that the structure's symmetry forbids. Where it makes a site's atoms differ, the largest is given. An NQR line leaves out the hyperfine field of that order, which would split it."], "caution": "Some of these results are doubtful; see the notes after them.", "structure": {"cell": {"a": 15.316, "b": 7.811, "c": 7.744}, "sites": [["Y", "4a", 0, 0, 0], ["Y", "16g", 0.1214, 0.1615, 0.3402], ["Cu", "8f", 0, 0.1288, 0.6265], ["Te", "8d", 0.206, 0, 0]], "relaxed_in": "r²SCAN+rVV10", "starting_structure": "a calculated one from the Alexandria database"}, "values": {"sites": {"Y1": {"Vzz_1e21_V_per_m2": 10.0, "asymmetry": 0.28}, "Y2": {"Vzz_1e21_V_per_m2": -1.3, "asymmetry": 0.67}, "Cu": {"Vzz_1e21_V_per_m2": 1.02, "asymmetry": 0.57, "Vzz_axis": "towards a neighbouring Y", "isotope": "63Cu", "quadrupole_coupling_size_MHz": 5.4, "highest_NQR_line_MHz": 2.84}, "Te": {"Vzz_1e21_V_per_m2": 3.92, "asymmetry": 0.96}}}, "ground_state": {"method": "r²SCAN+rVV10", "program": "dft", "energy_above_hull_meV_per_atom": 28, "magnetic_order": "ferromagnetic", "kind_of_order_is_decided_in_this_method": false}, "notes_on_the_results": {"notes": ["By Löwdin's projections, Cu's d orbitals hold 9.63 electrons, and dxy + dx²−y² − (dxz + dyz)/2 − dz² is +0.01, with z along the axis of Vzz. These counts move charge from anions to cations, so they compare only between sites with like neighbours, and to about 0.03 electron. A positive imbalance makes Vzz more positive, but uneven p orbitals, which aren't counted, often outweigh it.", "At Y1, Y2 and Te, a coarser mesh of k-points may change the gradient by up to a quarter, or by 0.04 × 10²¹ V/m² where it is small.", "Where the asymmetry is near 1, Vzz's sign and axis say little.", "The remaining notes are on the crystal's structure and ground state.", "Another structure of this formula, one built by analogy with a form of Y₅Ni₂Te₂, in space group Pnma, lies 25 meV per atom below the crystal.", "The magnetic order is undecided, since the lowest states are too close to rank with confidence. DFT often gives a metal weak moments that the real one lacks, so this one's may not be real."]}, "run_times": {"this_property": ["r²SCAN+rVV10 single point with electric field gradients, 2 runs (18 atoms, spin-polarised): 68 s (200 k-points) and 1.9 min (448 k-points) on 16 vCPUs (AMD EPYC).", "r²SCAN+rVV10 single point (18 atoms, 200 k-points, spin-polarised): 66 s on 16 vCPUs (AMD EPYC).", "Together these used 66 vCPU-minutes."]}}